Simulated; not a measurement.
{"formula": "C6H16F6N2OTi", "space_group": "P-1", "property": "relaxed structure and formation energy", "method": {"name": "r²SCAN+rVV10", "program": "dft", "known_error": "On molecular and organic crystals with hydrogen in our tests, none with a Hubbard U, it put 14 formation energies 0.1 eV per atom below their measured enthalpies, and made volumes 5% too small, on average. Its competing phases and elements may have used any of our builds. Put on one zero, their energies agreed within 0.13 meV per atom in nine of ten, but about one magnetic run in fifty ended in another state."}, "notes": ["The hull is built from a list of measured and predicted phases of these elements, in the same method. Most of those were relaxed by a learned potential and then loosely by DFT, which in a few left the potential's cell as it was.", "In our tests the cohesive energies of 22 transition metals missed by 0.4 eV per atom on average, and a compound carries its elements' errors in proportion.", "The formation energy leaves out zero-point energy, which matters with so much hydrogen, and in our tests those of compounds rich in N–H bonds lay 0.06 to 0.19 eV per atom below their measured enthalpies.", "The cohesive energy is relative to free atoms, and not to free molecules.", "An organic compound can lie far above the hull and still keep, since its bonds change only over high barriers.", "The groups are judged by their atoms' distances, and leave out bonds to metals.", "A label such as N1 counts that element's sites, in the structure's order.", "Our list of phases has no other structure of this formula, so none was compared.", "In a crystal of molecules, the gap in r²SCAN+rVV10 was typically 35 to 45% narrower than by G₀W₀ in our tests."], "values": {"formation_energy_eV_per_atom": -1.015, "energy_above_hull_meV_per_atom": 117, "cohesive_energy_eV_per_atom": 4.34, "band_gap_eV": 4.71, "gap_is_direct": true, "least_direct_gap_eV": 4.71, "density_g_per_cm3": 1.9, "volume_Å3_per_atom": 8.04, "magnetic_order": "none", "covalent_groups_of_non_metals_per_formula_unit": {"C6H14N2": 1, "H2O": 1}, "dimensions_of_bonding": 0, "is_polar": false, "nearest_neighbours_Å": {"H–O": 0.97, "N–H": 1.03, "H–C": 1.08, "H–F": 1.71, "Ti–F": 1.86}, "neighbours": {"N1 and N2": "1 H at 1.03 to 1.05 Å and 3 C at 1.49 to 1.50 Å", "H1, H2, H3, H5, H7, H8, H9, H10, H11, H13, H15 and H16": "1 C at 1.08 to 1.09 Å", "H4": "1 N at 1.03 Å, facing 1 F at 1.71 Å (N–H···F 154°)", "H6": "1 O at 0.97 Å, facing 1 F at 1.82 Å (O–H···F 164°)", "H12": "1 O at 0.98 Å, facing 1 F at 1.71 Å (O–H···F 168°)", "H14": "1 N at 1.05 Å, facing 1 O at 1.74 Å (N–H···O 155°)", "Ti1 and Ti2": "6 F at 1.86 to 1.89 Å [TiF₆ octahedron]", "C1, C2, C3, C4, C5 and C6": "2 H at 1.08 to 1.09 Å (110 to 111° apart), 1 N at 1.49 to 1.50 Å and 1 C at 1.53 Å (N–C–C 107 to 108°)", "O": "2 H at 0.97 and 0.98 Å (106° apart)", "F1, F3 and F6": "1 H at 1.71 to 1.82 Å (bonded to another atom) and 1 Ti at 1.88 to 1.89 Å", "F2, F4 and F5": "1 Ti at 1.86 to 1.87 Å"}, "lowest_mixture_of_other_formulas": [{"formula": "(NH4)2TiF6", "space_group": "P-3m1", "share_of_atoms": 0.531, "formation_energy_eV_per_atom": -1.829, "structure_is_from": "the Materials Project"}, {"formula": "CH4", "space_group": "I-43m", "share_of_atoms": 0.234, "formation_energy_eV_per_atom": -0.258, "structure_is_from": "the Materials Project"}, {"formula": "C", "share_of_atoms": 0.141}, {"formula": "H2O", "space_group": "R-3", "share_of_atoms": 0.094, "formation_energy_eV_per_atom": -1.067, "structure_is_from": "the Materials Project"}], "energy_above_that_mixture_meV_per_atom": 117}, "measured": ["Measured at an unlisted temperature: a = 6.826 Å, b = 6.928 Å, c = 13.315 Å, α = 82.34°, β = 88.42° and γ = 62.20° (Dadachov et al., Zeitschrift für Kristallographie - New Crystal Structures 215, 607, 2000; COD 8101377). The relaxed volume is 6.8% smaller. In the measured cell, the relaxed fractional coordinates put every atom but H within 0.21 Å of its measured place, and every H within 0.43 Å. A measured place of H is often rough, above all where it was found with X-rays, which hardly see H and put it too near the atom that it is bonded to.", "Measured: volume 8.62 Å³/atom (293 K, diffraction)."], "structure": {"cell": {"a": 6.658, "b": 6.673, "c": 12.976, "alpha": 81.11, "beta": 87.5, "gamma": 64.57}, "sites": [["N", "2i", 0.2572, 0.2554, 0.1721], ["N", "2i", 0.4596, 0.3573, 0.2961], ["H", "2i", 0.0087, 0.3499, 0.2822], ["H", "2i", 0.0253, 0.4369, 0.8266], ["H", "2i", 0.1586, 0.5482, 0.3669], ["H", "2i", 0.1672, 0.2191, 0.1208], ["H", "2i", 0.2126, 0.6821, 0.2461], ["H", "2i", 0.2127, 0.5072, 0.5751], ["H", "2i", 0.2843, 0.9719, 0.2774], ["H", "2i", 0.3038, 0.5018, 0.0668], ["H", "2i", 0.2754, 0.7797, 0.8024], ["H", "2i", 0.352, 0.9835, 0.6446], ["H", "2i", 0.3744, 0.1403, 0.4038], ["H", "2i", 0.4577, 0.3269, 0.5751], ["H", "2i", 0.4246, 0.4814, 0.8282], ["H", "2i", 0.4533, 0.5942, 0.6549], ["H", "2i", 0.5039, 0.2216, 0.0603], ["H", "2i", 0.4727, 0.0598, 0.7958], ["Ti", "1a", 0, 0, 0], ["Ti", "1b", 0, 0, 0.5], ["C", "2i", 0.0925, 0.4318, 0.2299], ["C", "2i", 0.2203, 0.5247, 0.2885], ["C", "2i", 0.392, 0.0509, 0.2473], ["C", "2i", 0.4086, 0.3411, 0.1121], ["C", "2i", 0.439, 0.6393, 0.809], ["C", "2i", 0.4754, 0.1276, 0.3348], ["O", "2i", 0.3447, 0.4187, 0.6197], ["F", "2i", 0.037, 0.2664, 0.4886], ["F", "2i", 0.0417, 0.9525, 0.6442], ["F", "2i", 0.064, 0.7262, 0.9518], ["F", "2i", 0.1414, 0.0837, 0.886], ["F", "2i", 0.2673, 0.8722, 0.0779], ["F", "2i", 0.3074, 0.8343, 0.4848]], "relaxed_in": "r²SCAN+rVV10", "before_relaxation": {"source": "a measured one from the Crystallography Open Database", "space_group": "P-1", "cell": {"a": 6.826, "b": 6.928, "c": 13.315, "alpha": 82.34, "beta": 88.42, "gamma": 62.2}, "sites": [["N", "2i", 0.2432, 0.2548, 0.1733], ["N", "2i", 0.4515, 0.3399, 0.2948], ["H", "2i", 0.0031, 0.3676, 0.2773], ["H", "2i", 0.025, 0.4485, 0.8128], ["H", "2i", 0.1587, 0.5093, 0.3632], ["H", "2i", 0.1667, 0.2235, 0.1287], ["H", "2i", 0.1856, 0.6474, 0.2651], ["H", "2i", 0.25, 0.507, 0.584], ["H", "2i", 0.2946, 0.9827, 0.2735], ["H", "2i", 0.2985, 0.4753, 0.0751], ["H", "2i", 0.3136, 0.7553, 0.8112], ["H", "2i", 0.3644, 0.9893, 0.662], ["H", "2i", 0.4045, 0.1099, 0.3888], ["H", "2i", 0.468, 0.345, 0.589], ["H", "2i", 0.4684, 0.4992, 0.8251], ["H", "2i", 0.4723, 0.6293, 0.6604], ["H", "2i", 0.4792, 0.2302, 0.071], ["H", "2i", 0.4982, 0.0557, 0.7922], ["Ti", "1a", 0, 0, 0], ["Ti", "1b", 0, 0, 0.5], ["C", "2i", 0.0822, 0.4276, 0.2328], ["C", "2i", 0.2093, 0.5019, 0.2944], ["C", "2i", 0.3838, 0.0498, 0.2442], ["C", "2i", 0.3885, 0.3346, 0.1159], ["C", "2i", 0.4654, 0.6412, 0.8086], ["C", "2i", 0.4795, 0.114, 0.3261], ["O", "2i", 0.3708, 0.4259, 0.6218], ["F", "2i", 0.011, 0.2646, 0.4921], ["F", "2i", 0.0386, 0.9566, 0.6394], ["F", "2i", 0.0709, 0.7379, 0.9463], ["F", "2i", 0.1248, 0.0892, 0.8913], ["F", "2i", 0.2693, 0.8687, 0.0713], ["F", "2i", 0.3071, 0.8492, 0.4887]]}}, "notes_on_the_results": {"notes": ["DFT reaches this structure both by itself and after a learned potential has taken the relaxation's first steps. No distortion of lower symmetry was looked for, except any that an order of spins or orbitals brings, so the crystal may be unstable against one.", "Its volume ends 7% smaller than in the measured structure from which it began. The calculation leaves out thermal and zero-point expansion.", "The strongest bonds, judged by their lengths, form separate C₆H₁₄N₂, TiF₆ and H₂O groups, and the shortest contact between those is H–F at 1.71 Å. Between atoms other than H it is O–F at 2.67 Å.", "The formation energy is relative to N₂ molecules, H₂ molecules, ω-Ti (lower in r²SCAN+rVV10 than its usual form), graphite, O₂ molecules and F₂ molecules.", "The relaxed crystal is itself among the listed phases, and the Materials Project or the COD lists a sample in its space group.", "No moments survive from a start with parallel spins.", "The band gap is direct, at the zone-boundary point k = (0.5, 0.5, 0). The valence bands are as high at a point near k = (0.51, 0.16, −0.31), to within 0.01 eV. Here k is in the reciprocal axes of the conventional cell."]}, "run_times": {"relaxation_and_ground_state": ["The learned potential PET-MAD, first guess at the structure, which DFT may not use (64 atoms): 27 s on 4 vCPUs (Intel Xeon).", "r²SCAN+rVV10 single point, 2 runs (64 atoms, 24 k-points, spin-polarised): 26 to 29 s each on 16 vCPUs (Intel Xeon).", "r²SCAN+rVV10 relaxation, 4 runs (64 atoms): from 12 s (18 k-points, 7 steps) to 50 s (24 k-points, 10 steps) on 16 vCPUs, summing to 1.7 min.", "r²SCAN+rVV10 single point with band energies, 2 runs (64 atoms, 24 k-points): 26 s (bands at 87 k-points) and 32 s (bands at 45 k-points) on 16 vCPUs (Intel Xeon).", "Together these used 60 vCPU-minutes."]}}